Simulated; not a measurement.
{"formula": "Ti4NbFe", "space_group": "C2/m", "property": "magnetic ordering temperature, exchange couplings and magnons", "method": {"name": "r²SCAN linear response, with a classical Monte Carlo", "program": "The DFT code and UppASD 6.0.2"}, "notes": ["The spins are turned slightly, with all the electrons free to relax, and the energy is mapped on E = −Σ J e·e over pairs of unit vectors, so a positive J favours parallel spins.", "The response is on a k-mesh of 972 points, with 72 empty bands and a smearing of 0.1 eV.", "The model leaves out anisotropy, which can hold a collinear order against a small gain.", "The Curie–Weiss temperature is much rougher than an ordering temperature, and can have the wrong sign where couplings compete.", "A coupling's neighbours are the number of such pairs that an atom of its first site has, on average.", "An element's sites are numbered as they come in the structure.", "The remaining notes are on the crystal's structure and ground state.", "r²SCAN puts the magnetic metals Cr, Fe and Co too low in energy beside many of their compounds, so one that has been made can seem unstable, most of all where that element is among its competing phases.", "r²SCAN can give a metal moments that are too large, or that the real one lacks, and can choose the wrong order."], "caution": "Some of these results are doubtful; see the notes after them.", "structure": {"cell": {"a": 9.405, "b": 4.426, "c": 5.544, "beta": 124.47}, "sites": [["Ti", "4i", 0.3044, 0, 0.6645], ["Ti", "4i", 0.3487, 0, 0.1945], ["Nb", "2a", 0, 0, 0], ["Fe", "2c", 0, 0, 0.5]], "relaxed_in": "r²SCAN", "starting_structure": "a calculated one from the Alexandria database"}, "values": {"curie_temperature_K": null, "mean_field_temperature_K": null, "curie_weiss_temperature_K": 68, "model_keeps_the_order": false, "magnon_bandwidth_meV": null, "mean_spins_with_what_they_induce_μB": {"Fe": 0.71}, "chief_couplings": [{"pair": "Fe–Fe", "distance_Å": 4.43, "neighbours": 2, "J_meV": 4.14}, {"pair": "Fe–Fe", "distance_Å": 5.2, "neighbours": 4, "J_meV": 1.73}, {"pair": "Fe–Fe", "distance_Å": 5.31, "neighbours": 4, "J_meV": 0.74}, {"pair": "Fe–Fe", "distance_Å": 5.54, "neighbours": 2, "J_meV": 0.42}, {"pair": "Fe–Fe", "distance_Å": 8.85, "neighbours": 2, "J_meV": 1.39}, {"pair": "Fe–Fe", "distance_Å": 9.54, "neighbours": 4, "J_meV": -0.63}, {"pair": "Fe–Fe", "distance_Å": 11.09, "neighbours": 2, "J_meV": -0.81}]}, "ground_state": {"method": "r²SCAN", "program": "dft", "energy_above_hull_meV_per_atom": 81, "magnetic_order": "ferrimagnetic"}, "notes_on_the_results": {"notes": ["In this calculation it is a metal. The moments on Ti1 (0.28 μB) and Ti2 (0.24 μB) count as induced, and not as spins.", "All of one atom's couplings add up to: Fe +17.5 meV. The model fades them out between 7 and 14 Å, and each sum is of the faded ones, though the chief couplings are given whole.", "Cooled in UppASD, the model ends in a spiral with a period of about 23 Å, 1.7 meV per spin below this order. That gain is 16.4% of the cooled state's energy. In that state the Fe–Fe pairs at 9.34 Å that are parallel in this order have a mean cosine of −0.55, and the Fe–Fe pairs at 9.54 Å that are parallel in this order have a mean cosine of −0.75.", "In a classical Monte Carlo (UppASD) the cooled state orders at 61 K, against 80 K in mean field. Since that state isn't the collinear order that was calculated, neither of its temperatures is given as a value. Couplings from small turns may not hold so far from the calculated order, so they suggest only that turning some spins would lower it. Moments this small change their size as they turn, which the model leaves out, so the temperatures may be wrong by a factor of two or more."]}, "run_times": {"this_property": ["r²SCAN single point (6 atoms, 144 k-points, spin-polarised, light settings): 20 s on 4 vCPUs (Intel Xeon).", "r²SCAN single point with exchange couplings (6 atoms, 972 k-points, spin-polarised): 15 min on 16 vCPUs (AMD EPYC).", "UppASD, classical Heisenberg Monte Carlo temperature scan with the model's ground state (1 spin and 56 couplings per cell, supercells of some thousands of spins): 35 s on 16 vCPUs (Intel Xeon).", "Together these used 4.2 vCPU-hours."]}}